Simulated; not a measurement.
{"formula": "In6Ga2Sn", "space_group": "C2/m", "property": "Mössbauer parameters", "of": {"nucleus": "119Sn"}, "method": {"name": "r²SCAN", "program": "dft", "known_error": "In our tests its isomer shifts missed 27 measured ones by 0.12 mm/s on average, and its splittings were typically a quarter off, and too large for tin(II)."}, "notes": ["The parameters are for atoms at rest. Velocities are for the γ ray of 23.87 keV. The splitting has the sign of eQVzz, for the excited level's tabulated quadrupole moment Q of −132 mb (Stone, IAEA, INDC(NDS)-0833, 2021).", "The isomer shift is against CaSnO₃ or SnO₂, from the density at the nucleus by a straight line that is fitted to the measured shifts of 27 sites. How well it ranks similar crystals hasn't been tested.", "Spin–orbit coupling is left out, which can move the gradients at and beside In and Sn. In our tests it moved some heavy elements' by next to nothing, and Bi's in Bi₂Se₃ by over half.", "Where the asymmetry is near 1, the signs and Vzz's axis say little.", "The remaining notes are on the crystal's structure and ground state.", "r²SCAN puts grey tin, the reference for Sn, about 0.1 eV per atom too far below white tin, the metal (against the real difference in Mehl et al., arXiv:2010.07168). So a metal's formation energy can be about 0.1 eV too high for each Sn atom, as our fit to measured intermetallics also finds, with a wide scatter. That changes its energy above the hull only where elemental Sn is a competing phase."], "caution": "The crystal's structure or ground state is in some doubt; see the notes after the results.", "structure": {"cell": {"a": 14.012, "b": 3.422, "c": 10.704, "beta": 117.84}, "sites": [["In", "4i", 0.0275, 0, 0.7132], ["In", "4i", 0.2552, 0, 0.1237], ["In", "4i", 0.3423, 0, 0.4601], ["Ga", "4i", 0.3525, 0, 0.747], ["Sn", "2a", 0, 0, 0]], "relaxed_in": "r²SCAN", "starting_structure": "a calculated one from the Alexandria database"}, "values": {"sites": {"Sn": {"isomer_shift_mm_per_s": 2.68, "quadrupole_splitting_mm_per_s": 0.47, "Vzz_1e21_V_per_m2": -5.11, "asymmetry": 0.83, "Vzz_axis": "at 88° to its shortest bond (to Ga)"}}}, "ground_state": {"method": "r²SCAN", "program": "dft", "energy_above_hull_meV_per_atom": 79, "magnetic_order": "none"}, "notes_on_the_results": {"notes": ["By Löwdin's projections, Sn's valence shell holds 1.51 s and 2.29 p electrons, of which the p orbital along the axis of Vzz holds 0.81 electrons, and the two across it 0.74 each on average. These counts move charge from anions to cations, so they compare only between sites with like neighbours, and to about 0.03 electron. In our tests an imbalance of under 0.2 electron followed the gradient poorly. In a few test crystals an s electron was worth about +3.6 mm/s of shift, and a p electron −0.4.", "The remaining notes are on the crystal's structure and ground state.", "Started from a learned potential's guess instead, DFT relaxes the crystal into another form, with space group C2/m and 25.09 Å³ per atom, which is 9 meV per atom lower, and which the energy above the hull doesn't count."]}, "run_times": {"this_property": ["r²SCAN single point with electric field gradients, 2 runs (9 atoms): 16 s (960 k-points) and 37 s (1,800 k-points) on 16 vCPUs (AMD EPYC).", "r²SCAN single point (9 atoms, 432 k-points): 16 s on 16 vCPUs (AMD EPYC).", "Together these used 18 vCPU-minutes."]}}